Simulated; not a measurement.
{"formula": "MgZn2Al6", "space_group": "C2/m", "property": "orbital make-up of the electronic states", "method": {"name": "r²SCAN, with Löwdin's projections of the states", "program": "our DFT code", "known_error": "In our tests on 61 crystals, our DFT code and VASP agreed within 0.05 eV on a centre and 1 point on a share nine times in ten, but another choice of orbitals often changes a share by 10 to 60% of itself, and typically moves a centre by 0.1 eV, or by 0.3 for an early metal's d and 0.7 for a metal's p."}, "notes": ["Our DFT code projects the states on free atoms' orbitals, made orthogonal by Löwdin's method, and our own script averages over energy, so counts and shares are approximate.", "A shell's centre is the mean energy of the middle 80% of its filled states, over all its element's atoms, and its marks are the means around their 10% and 90% points. Its count includes its share of the bonds, so a formally empty shell has one too.", "In our tests against measurement (in arXiv:1505.05245 and arXiv:2007.11150), r²SCAN put the d states of Zn and Cd 1.6 to 3.2 eV too high.", "Energies are from the Fermi level, and states are counted down to −17 eV. A shell may have gaps between its marks, so its centre is a mean and needn't be a level. Weight in a distant band can pull a mark far out, and the centre too.", "Densities of states are of both spins, and are converged to about 5%, except beside narrow peaks and in dips. Those at the Fermi level are averaged over about 0.1 eV, so beside a steep edge they take in its tail."], "caution": "Some of these results are doubtful; see the notes after them.", "values": {"filled_shells": {"Zn 3d": {"electrons_per_atom": 9.9, "centre_eV": -7.84, "lower_mark_eV": -8.1, "upper_mark_eV": -7.5}, "Al 3p": {"electrons_per_atom": 2.4, "centre_eV": -4.27, "lower_mark_eV": -8.6, "upper_mark_eV": -0.8}}, "states_at_the_fermi_level_per_eV_per_atom": 0.36, "mean_states_per_eV_per_atom_in_ranges_from_the_fermi_level": {"−1.5 to 0 eV": 0.33, "−0.3 to 0 eV": 0.36, "0 to 0.3 eV": 0.37, "0 to 1.5 eV": 0.36}, "shares_at_the_fermi_level_percent": {"Al 3p": 56, "Zn 3d": 1, "the rest": 43}, "states_at_the_fermi_level_per_eV_per_atom_of_its_element": {"Zn 3d": 0.016, "Al 3p": 0.3}}, "structure": {"cell": {"a": 12.201, "b": 3.997, "c": 6.339, "beta": 108.76}, "sites": [["Mg", "2a", 0, 0, 0], ["Zn", "4i", 0.4453, 0, 0.6639], ["Al", "4i", 0.1102, 0, 0.6585], ["Al", "4i", 0.2251, 0, 0.3371], ["Al", "4i", 0.3293, 0, 0.9975]], "relaxed_in": "r²SCAN", "starting_structure": "a calculated one from the Alexandria database"}, "ground_state": {"method": "r²SCAN", "program": "our DFT code", "energy_above_hull_meV_per_atom": 87, "magnetic_order": "none"}, "notes_on_the_results": {"notes": ["Within 1.5 eV of the Fermi level the density of states, per eV and atom and averaged over about 0.1 eV, is highest (0.40) at +1.35 eV. Within 1.5 eV of the Fermi level it is lowest (0.30) at −1.45 eV.", "The rest of the states lies in shells that aren't named, such as most elements' outer s, or in no orbital, as between the atoms. At the Fermi level it is so large that the named shells are a poor description. Most metals' empty p shells aren't projected on, so their neighbours' counts and shares take in part of that weight."]}, "run_times": {"this_property": ["Our DFT code, r²SCAN single point with density of states (9 atoms, 600 k-points, 3,179-point k-mesh for the density of states): 26 s on 16 vCPUs (AMD EPYC)."]}}